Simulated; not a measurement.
{"formula": "BaCu2Ga", "space_group": "R-3m", "property": "phonon-limited electrical resistivity", "method": {"name": "Harmonic phonons and their coupling to the electrons by linear response in r²SCAN, without spin–orbit coupling, and then the Boltzmann equation, whose result our own script scales to the converged plasma energy", "program": "dft", "known_error": "In our tests it gave 0.35 to 1.6 times the measured resistivities of 37 compounds, and typically 0.85 times."}, "notes": ["The mesh of phonons stands for a supercell 11 Å wide. The electrons' smearing of 0.4 eV, with which the phonons were calculated, can hide a weak charge-density wave. For the sums over the Fermi surface, the phonons and their coupling were interpolated onto a much denser mesh.", "The resistivity that is given without an axis is the inverse of the conductivity's mean over directions, the mean free path is a mean too, and the plasma energy a root mean square.", "The wire is a square one along the best of three directions at right angles, whose walls scatter every electron diffusely. Wires in other directions may differ: in our two tests on cubic metals, they gave up to 7% more in NiAl, and about twice as much in ReO₃.", "In our tests on 20 superconductors, λ in r²SCAN was typically 1.5 times the value inferred from experiment."], "caution": "Some of these results are doubtful; see the notes after them.", "values": {"resistivity_300K_microohm_cm": 22, "resistivity_by_axis_300K_microohm_cm": {"a": 16, "c": 140}, "resistivity_rise_300K_percent_per_K": 0.34, "resistivity_77K_microohm_cm": 4.8, "resistivity_of_8nm_wire_along_best_of_three_axes_300K_microohm_cm": 23, "current_weighted_mean_free_path_300K_nm": 6.4, "drude_lifetime_300K_fs": 8.1, "electronic_thermal_conductivity_by_wiedemann_franz_300K_W_per_m_K": 33, "plasma_energy_eV": 5.2, "plasma_energy_by_axis_eV": {"a": 6.2, "c": 2.2}, "root_mean_square_fermi_speed_1e6_m_per_s": 0.73, "states_of_both_spins_at_fermi_level_per_eV_per_atom": 0.44, "electron_phonon_coupling_lambda": 0.53, "transport_electron_phonon_coupling": 0.53, "phonon_energy_below_which_half_of_the_transport_coupling_lies_meV": 7.9, "phonon_energy_below_which_half_of_the_resistivity_at_77K_lies_meV": 7.5}, "structure": {"cell": {"a": 4.276, "c": 17.022}, "sites": [["Ba", "3a", 0, 0, 0], ["Cu", "6c", 0, 0, 0.1852], ["Ga", "3b", 0, 0, 0.5]], "relaxed_in": "r²SCAN", "starting_structure": "a calculated one from the Materials Project"}, "ground_state": {"method": "r²SCAN", "program": "dft", "energy_above_hull_meV_per_atom": 5, "magnetic_order": "none"}, "notes_on_the_results": {"notes": ["In μΩ cm, the resistivity is 1207 times the transport coupling, λ_tr, over the square of the plasma energy in eV, times 0.99 for how fully 300 K excites the phonons, and times 0.96 for the rest: the current favours the states that scatter least, and the bands change within kT of the Fermi level. The rise with temperature and the value at 77 K are by Ziman's formula, which at 77 K lay 10 to 80% above the full Boltzmann equation in our tests.", "The mean free path isn't scaled to the converged plasma energy, and its convergence with the mesh for the Fermi surface wasn't checked. With an eighth of the points on the mesh for the Fermi surface, the resistivity comes out 1% lower, and the wire's differs by 1%. The full mesh's density of states is within 3% of the converged one. The phonons' own mesh wasn't refined. At q = (0, 0, 1.5) and q = (0.5, 0, 0.5) in the reciprocal axes of the cell that is given, where a distortion would double the primitive cell, the phonons are merely interpolated, so an instability there could be missed."]}, "run_times": {"this_property": ["r²SCAN single point (4 atoms, 108 k-points): 3 s on 4 vCPUs (AMD EPYC).", "r²SCAN relaxation (4 atoms, 500 k-points, 4 steps): 9 s on 4 vCPUs (AMD EPYC).", "r²SCAN relaxation (4 atoms, 2,560 k-points, 4 steps): 14 s on 16 vCPUs (AMD EPYC).", "r²SCAN DFPT electron–phonon coupling with its ground state, Boltzmann resistivity and Eliashberg equations (4 atoms, 432 k-points, 16-point q-mesh, 8,192-point fine k- and q-mesh): 15 min on 16 vCPUs (AMD EPYC).", "Together these used 4.0 vCPU-hours."]}}